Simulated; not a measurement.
{"material": "amorphous B₅₈Si₃₀Y₁₂ oxide", "family": "silicate glasses and oxynitrides", "design": {"base": "B", "second": "Si", "second_percent": 30, "third": "Y", "third_percent": 12, "fourth": null, "fourth_percent": 0, "nitrogen": 0}, "nominal_atomic_percent": {"B": 21.89, "O": 62.26, "Si": 11.32, "Y": 4.53}, "method": "One cell of this glass, which learned potentials quenched from the melt and DFT then relaxed. One cell's values scatter about the glass's. Springs kept the hot anions from pairing. So fast a quench leaves more disorder than a real glass has, and the composition may really crystallise or unmix. VASP then calculated the cells in r²SCAN+rVV10 at one k-point, without spin. A cell counts as relaxed if no force is over 0.15 eV/Å. A learned potential proposes how the ions follow a strain or a field, and directions in which it slides are pinned. That can leave one cell's modulus a fifth too high. The moduli are Voigt's averages, an upper bound. Neighbours are counted within 1.32 times the cation's usual distance to its three nearest anions, and their means are over the cations. The mean bond length averages each kind of bond's median. The formation energy is from the elements' crystals and molecules, whose runs had their own cutoff and k-meshes, with no correction. The electrons' responses are plain r²SCAN's. The spectrum is of independent electrons on a finer mesh, with the empty bands raised by HSE06's shift. Tauc's line is fitted where α is 30,000 to 200,000 per cm, and no gap is given where it ends well below the cells' lowest transitions. The index is at 633 nm, from ε∞ in a finite field, with that spectrum's dispersion.", "check_against_measurements": {"summary": "Against measurements on dense films and bulk glasses of oxides and oxynitrides, this method's mean error, and its root-mean-square error in a change, were: density 1% low and 5% (45 cases); Young's modulus 18% low and 21% (29 cases); index 1% high and 3% (34 cases); dielectric constant κ 3% low and 37% (76 cases); Tauc gap 13% low and 23% (31 cases, and 1 with no value). Over amorphous materials of all sorts, they were 1% high and 2% for 50 bond lengths, and 1% high and 13% for 53 coordination numbers. No formation energy or thermal conductivity was compared.", "properties": {"density": {"bar": "met", "least_change_taken_as_resolved": "12%"}, "Young's modulus": {"bar": "missed, with an error in a change of 21% (23% among films), against a bar of 11% and 64% for predicting no change", "least_change_taken_as_resolved": "26%"}, "refractive index": {"bar": "missed, with an error in a change of 4.1% among films, against a bar of 3.5% and 19% for predicting no change", "least_change_taken_as_resolved": "7%"}, "dielectric constant κ": {"bar": "missed, with an error in a change of 37% (45% among films), against a bar of 15% and 90% for predicting no change", "least_change_taken_as_resolved": "57%"}, "Tauc gap": {"bar": "missed, with an error in a change of 23%, against a bar of 9% and 39% for predicting no change", "least_change_taken_as_resolved": "26%"}, "mean bond length": {"bar": "missed, with an error in a change of 2.7% among films, against a bar of 2% and 22% for predicting no change", "least_change_taken_as_resolved": "4%"}, "mean coordination number": {"bar": "missed, with an error in a change of 13% (15% among films), against a bar of 10% and 69% for predicting no change", "least_change_taken_as_resolved": "17%"}}}, "atoms_in_the_cell": {"B": 22, "O": 61, "Si": 11, "Y": 4}, "density_g_per_cm3": 2.359, "youngs_modulus_gpa": 34.451, "mean_coordination": 3.784, "mean_bond_length_angstrom": 1.651, "formation_energy_ev_per_atom": -2.771, "static_dielectric_constant": 4.65, "refractive_index": 1.519, "tauc_gap_ev": 7.051, "bulk_modulus_gpa": 14.848, "shear_modulus_gpa": 15.473, "electronic_dielectric_constant": 2.279, "hse06_gap_between_levels_at_gamma_ev": 6.176, "failures": [], "structure_from_the_learned_potential": {"cubic_cell_side_angstrom": 10.968, "positions_angstrom": {"B": [[9.926, 6.048, 9.756], [2.338, 0.191, 7.408], [5.509, 9.822, 8.567], [6.405, 9.465, 2.592], [9.54, 2.972, 7.293], [9.716, 9.126, 5.792], [5.059, 7.542, 2.841], [4.059, 3.378, 9.839], [5.216, 8.673, 6.276], [3.705, 2.777, 3.167], [7.3, 3.081, 4.394], [8.695, 5.047, 8.085], [5.534, 6.152, 6.749], [4.492, 1.209, 8.67], [5.546, 8.229, 10.356], [2.394, 0.819, 3.382], [3.98, 9.07, 1.239], [8.074, 5.004, 3.161], [8.143, 0.001, 6.203], [10.948, 4.536, 0.042], [10.36, 9.283, 1.81], [10.522, 3.116, 1.995]], "O": [[4.688, 9.115, 5.08], [5.922, 5.76, 8.004], [3.975, 8.142, 2.242], [3.106, 10.685, 3.752], [7.779, 2.208, 3.395], [3.487, 6.273, 8.79], [5.232, 0.029, 9.188], [10.698, 10.217, 5.582], [0.711, 6.26, 6.441], [0.308, 3.958, 1.226], [3.064, 0.831, 8.373], [9.055, 5.868, 7.036], [0.967, 0.252, 7.65], [2.796, 10.559, 6.3], [2.696, 2.072, 3.813], [6.349, 10.674, 2.357], [0.336, 6.505, 3.778], [5.435, 6.889, 10.485], [0.58, 1.601, 5.442], [4.276, 2.25, 2.08], [6.958, 2.102, 0.787], [10.66, 2.927, 3.289], [8.606, 3.68, 8.007], [1.5, 3.32, 7.258], [1.328, 0.567, 2.537], [6.099, 8.78, 9.246], [10.406, 5.814, 0.041], [5.067, 1.942, 7.596], [8.701, 5.605, 9.36], [9.07, 0.957, 5.774], [5.744, 7.446, 6.363], [4.975, 4.371, 10.021], [8.715, 6.161, 3.339], [5.057, 6.368, 3.454], [7.981, 4.383, 1.94], [4.947, 5.267, 5.888], [10.084, 3.562, 6.188], [4.958, 0.802, 5.221], [9.677, 10.334, 2.265], [9.616, 8.248, 4.669], [2.812, 6.249, 4.743], [10.11, 1.775, 7.768], [0.586, 9.408, 1.101], [0.227, 3.986, 9.785], [4.057, 3.995, 3.739], [10.811, 6.6, 8.797], [7.485, 4.421, 4.259], [2.758, 3.59, 9.611], [9.972, 7.989, 2.046], [7.016, 0.439, 6.823], [6.666, 2.69, 5.522], [6.327, 8.193, 2.788], [5.043, 9.111, 0.342], [1.382, 0.738, 10.891], [4.481, 2.052, 9.892], [9.504, 2.343, 1.36], [1.281, 4.255, 4.845], [10.135, 8.408, 7.003], [8.379, 9.668, 6.079], [5.091, 9.59, 7.291], [3.119, 10.112, 1.088]], "Si": [[5.921, 1.506, 6.319], [4.189, 5.416, 4.452], [1.543, 10.693, 1.108], [10.698, 0.635, 6.512], [4.937, 5.834, 9.313], [7.973, 2.751, 1.783], [0.683, 3.187, 5.866], [10.323, 6.874, 7.21], [9.881, 7.255, 3.467], [3.918, 10.559, 5.139], [1.253, 5.854, 4.898]], "Y": [[5.25, 0.949, 0.712], [1.14, 1.988, 9.227], [10.0, 0.918, 3.641], [1.723, 5.164, 8.464]]}}, "structure_relaxed_by_dft": {"cubic_cell_side_angstrom": 10.975, "positions_angstrom": {"B": [[9.877, 6.011, 9.74], [2.351, 0.161, 7.438], [5.574, 9.827, 8.568], [6.451, 9.485, 2.62], [9.524, 2.946, 7.265], [9.677, 9.131, 5.782], [5.071, 7.572, 2.867], [4.071, 3.375, 9.843], [5.296, 8.655, 6.273], [3.726, 2.791, 3.174], [7.263, 3.108, 4.391], [8.645, 5.004, 8.056], [5.573, 6.146, 6.75], [4.493, 1.195, 8.69], [5.569, 8.236, 10.36], [2.407, 0.819, 3.419], [3.988, 9.095, 1.243], [8.05, 5.03, 3.153], [8.149, 0.045, 6.218], [10.937, 4.545, 0.05], [10.376, 9.295, 1.804], [10.54, 3.146, 2.033]], "O": [[4.709, 9.081, 5.09], [5.962, 5.742, 8.007], [3.998, 8.182, 2.257], [3.096, 10.679, 3.8], [7.756, 2.231, 3.396], [3.522, 6.267, 8.77], [5.26, 0.022, 9.187], [10.694, 10.209, 5.613], [0.701, 6.237, 6.446], [0.297, 3.985, 1.245], [3.067, 0.803, 8.414], [9.027, 5.829, 7.014], [0.977, 0.248, 7.655], [2.829, 10.516, 6.348], [2.733, 2.073, 3.836], [6.36, 10.69, 2.382], [0.286, 6.519, 3.814], [5.446, 6.895, 10.484], [0.609, 1.592, 5.44], [4.288, 2.247, 2.081], [6.987, 2.094, 0.769], [10.673, 2.955, 3.332], [8.558, 3.63, 7.96], [1.493, 3.334, 7.259], [1.338, 0.578, 2.563], [6.158, 8.791, 9.266], [10.347, 5.801, 0.027], [5.031, 1.943, 7.599], [8.662, 5.548, 9.338], [9.084, 0.981, 5.75], [5.835, 7.433, 6.36], [4.989, 4.367, 10.028], [8.68, 6.196, 3.32], [5.057, 6.394, 3.47], [7.975, 4.391, 1.936], [4.92, 5.287, 5.904], [10.098, 3.553, 6.179], [4.982, 0.756, 5.241], [9.684, 10.349, 2.252], [9.552, 8.321, 4.612], [2.799, 6.269, 4.727], [10.121, 1.756, 7.751], [0.61, 9.428, 1.117], [0.239, 3.99, 9.804], [4.068, 4.017, 3.729], [10.77, 6.561, 8.782], [7.453, 4.449, 4.253], [2.77, 3.59, 9.593], [9.984, 7.998, 2.028], [7.051, 0.52, 6.866], [6.608, 2.712, 5.504], [6.347, 8.217, 2.814], [5.036, 9.123, 0.326], [1.374, 0.771, 10.921], [4.488, 2.043, 9.913], [9.521, 2.347, 1.411], [1.299, 4.261, 4.841], [10.087, 8.359, 6.959], [8.355, 9.708, 6.101], [5.194, 9.592, 7.277], [3.137, 10.156, 1.109]], "Si": [[5.909, 1.524, 6.331], [4.185, 5.434, 4.455], [1.557, 10.724, 1.124], [10.723, 0.632, 6.511], [4.97, 5.828, 9.314], [7.975, 2.761, 1.784], [0.693, 3.188, 5.854], [10.298, 6.832, 7.194], [9.851, 7.279, 3.458], [3.933, 10.524, 5.171], [1.243, 5.861, 4.896]], "Y": [[5.265, 0.955, 0.719], [1.147, 1.996, 9.233], [10.002, 0.936, 3.624], [1.745, 5.176, 8.466]]}}, "run_times": ["melt and quench on the learned potential PET-MAD-S 1.6 (with VASP's single points, to correct its pressure), 6 runs (98 to 101 atoms): 5,765 to 7,572 s each on 4 vCPUs (AMD EPYC).", "r²SCAN+rVV10 relaxation in VASP, 6 runs (98 to 101 atoms): 328 to 1,060 s each on 16 vCPUs (AMD EPYC).", "r²SCAN response to a field in VASP, 4 runs (98 to 101 atoms): 791 to 2,033 s each on 16 vCPUs (AMD EPYC, Intel Xeon).", "r²SCAN response to a field in VASP (again, by damped steps, as the Born charges had missed their sum rule) (98 atoms): 1,911 s on 16 vCPUs (AMD EPYC).", "r²SCAN+rVV10 force constants in VASP, 4 runs (98 to 101 atoms): 435 to 807 s each on 16 vCPUs (AMD EPYC, Intel Xeon).", "r²SCAN+rVV10 elastic constants in VASP, 6 runs (98 to 101 atoms): 617 to 922 s each on 16 vCPUs (AMD EPYC, Intel Xeon).", "HSE06 levels in VASP, 4 runs (98 to 101 atoms): 100 to 200 s each on 16 vCPUs (AMD EPYC, Intel Xeon).", "r²SCAN optical spectrum in VASP, 4 runs (98 to 101 atoms): 315 to 744 s each on 16 vCPUs (AMD EPYC, Intel Xeon)."]}